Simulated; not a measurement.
{"property": "core-level binding energies and their shifts (XPS)", "surface": "bare W(110)", "species": "O2 (oxygen), after a reaction on the surface. It is split into 2 × O (bonded to the surface's W). Within the adsorbate 1 O–O bond opened.", "structure_from": "r²SCAN+rVV10 in our DFT code relaxed it, after a search with a learned potential. That search was for the whole adsorbate and met this product on the way, so other products may lie lower, and the barrier to it wasn't calculated. In that functional it lies at -8.95 eV from the clean slab and the free adsorbate.", "series": ["Core levels of the products of the adsorption of light diatomic gases on bare W(110), changing the molecule", "Core levels of the products of the adsorption of oxidants on bare W(110), changing the oxidant", "Core levels of the products of the adsorption of O2 on the close-packed faces of bare metals, changing the metal", "Core levels of the products of the adsorption of O2 on the metals, nitrides and oxides that meet in selective deposition, changing the surface"], "slab": "The slab was cut from the bulk crystal, with 4 atomic layers. The lowest 2 are held at the bulk's places. Here its cell has 64 W and 2 O in all, on 1.13 nm², which makes 0.88 of the added species per nm².", "definition": "A binding energy is the energy that takes one electron out of that atom's core shell, with the other electrons relaxed and the nuclei held, as in the main line of an X-ray photoelectron spectrum (XPS). It counts from the Fermi level. For a shift from a gas, the clean face's work function is added. A shift is this line less the other, so that a positive one is a higher binding energy. Its initial-state part is the change in the depth of the shell's Kohn–Sham level without a hole, and its final-state part is the rest, which is negative where the hole is better screened. Satellites, multiplets and vibrations are left out.", "method": "Plane-wave PAW DFT in VASP 6.6.1, in r²SCAN, RPBE and PBEsol, all on that one structure, with a cutoff of 450 eV, real-space projectors, Gaussian smearing of 0.15 eV, a Γ-centred 3×3 mesh, and the Coulomb kernel cut off across the vacuum. The PAW files are W_sv_GW and O. Each energy is the difference of two self-consistent total energies, with and without the hole (ΔSCF). The hole is spherical and has no spin, and the rest of the core is frozen. The runs have no spin. The electron goes to the Fermi level. Our own classical correction, for a charge and its mirror image with the calculated dipole, takes out the repulsion of the hole's periodic images. Charges are Bader's, from critic2, and count the hole's own. They're only a rough guide to a shift, since a hole makes its atom's basin swell, and the border between two atoms of one element moves easily. So a species' gain of Bader electrons overstates what the hole draws from the slab, most of all where its atom is bonded to the surface. A bond here is a distance within about 0.4 Å of the sum of two covalent radii.", "scale": "The calculation gives only differences, so each functional is made to match one measured line of each element, which no shift depends on: O 1s at 539.9 eV in H2O gas (as given by Ozaki et al., 2016); W 4f7/2 at 31.4 eV from the Fermi level in tungsten (as given by the X-Ray Data Booklet).", "known_errors": "Our lab check was on faces of metals, clean and with atoms or small molecules. r²SCAN missed 19 measured shifts of the substrate's own top atoms by 0.07 eV on average, or 20% of their mean size (RPBE by 0.06 eV and PBEsol by 0.06 eV), and by 0.1 at most, and had the right sign in 15 of the 15 of 0.2 eV or more. It missed 34 binding energies by 0.20 eV on average, or 0.05% (RPBE by 0.26 eV and PBEsol by 0.27 eV), and by 0.7 at most. In a change of those from one species or surface to another it missed by 0.29 eV, or 23% of the changes' mean size. That met our own marks. It had no case like this one, with such a species on this sort of substrate, so these values' errors may be larger. On the molecules by which we chose the PAW files, r²SCAN's shifts differed on average from those of all-electron PySCF, whose whole core relaxes, by 0.03 eV for O (2%; 8 molecules; 0.05 eV in the final-state part alone) and 0.07 eV for W (1%; 4 molecules; 0.03 eV in the final-state part alone). In tests on Al, Cu or Ru, a line moved by 0.02 eV on average and 0.07 at most with the holes twice as far apart, at the same coverage (6 holes, in PBEsol); by 0.01 eV on average and 0.02 at most with a finer k-mesh (6 holes, in PBEsol); by 0.04 eV on average and 0.14 at most with a cutoff of 600 eV and exact projectors (6 holes, in r²SCAN). At the top of a tall species the holes' distance moved one by 0.11 eV. No thicker slab of a metal was tested. No shift of a surface species from a free molecule was checked against measurements, and such a one also has the error of the face's vacuum level. The lines are for this coverage, and include the field of the species in the other cells. In three PBEsol tests outside metals, a quarter of the coverage moved a line by 0.14 to 0.37 eV, or 14 to 27% of the species' change to the vacuum level. A line also depends on its structure: bonds 0.02 Å shorter moved one molecule's Hf 4f by 0.22 eV.", "substrate": {"about": "Its own lines are of a hole in a supercell of 64 atoms of the bulk crystal, at the slab's calculated lattice. The scales' crystals have lattices of their own, so even a pure metal's line can differ a little from the one that sets its scale.", "binding_energy_eV": {"W 4f7/2": {"r²SCAN": 31.39, "RPBE": 31.39, "PBEsol": 31.39}}, "clean_face's_work_function_eV": {"r²SCAN": 4.92, "RPBE": 4.68, "PBEsol": 4.92}, "work_function_with_the_species_in_r²SCAN_eV": 4.94}, "lines": [{"line": "O 1s", "atom": "O1", "which_is": "O, bonded to 3 W of the surface", "atoms_like_it_with_itself": 2, "bond_lengths_ang": {"surface W": [2.03, 2.04, 2.08]}, "height_over_the_clean_face's_outermost_heavy_atom_ang": 1.2, "binding_energy_eV": {"r²SCAN": 530.5, "RPBE": 530.58, "PBEsol": 530.77}, "shifts": [{"from": "free H2O's O bonded to 2 H", "eV": {"r²SCAN": -4.48, "RPBE": -4.63, "PBEsol": -4.21}, "initial-state_part_in_r²SCAN_eV": 1.42, "final-state_part_in_r²SCAN_eV": -5.9}], "in_r²SCAN": {"bader_charge_without_and_with_the_hole_e": [-1.14, -0.77], "species'_gain_of_bader_electrons_with_the_hole": 0.65, "correction_for_the_hole's_images_already_included_eV": 0.0}}, {"line": "W 4f7/2", "atom": "W2", "which_is": "surface W bonded to 10 W, and to 2 O of the species", "atoms_like_it_with_itself": 1, "bond_lengths_ang": {"W": "2.69 to 3.19", "species O": [2.05, 2.08]}, "height_over_the_clean_face's_outermost_heavy_atom_ang": 0.1, "binding_energy_eV": {"r²SCAN": 31.64, "RPBE": 31.61, "PBEsol": 31.61}, "shifts": [{"from": "the substrate's own line", "eV": {"r²SCAN": 0.25, "RPBE": 0.22, "PBEsol": 0.22}, "initial-state_part_in_r²SCAN_eV": 0.38, "final-state_part_in_r²SCAN_eV": -0.13}], "in_r²SCAN": {"bader_charge_without_and_with_the_hole_e": [0.65, 0.11], "correction_for_the_hole's_images_already_included_eV": 0.0}}, {"line": "W 4f7/2", "atom": "W3", "which_is": "surface W bonded to 10 W, and to O of the species", "atoms_like_it_with_itself": 4, "bond_lengths_ang": {"W": "2.66 to 3.20", "species O": [2.04]}, "height_over_the_clean_face's_outermost_heavy_atom_ang": 0.0, "binding_energy_eV": {"r²SCAN": 31.43, "RPBE": 31.41, "PBEsol": 31.42}, "shifts": [{"from": "the substrate's own line", "eV": {"r²SCAN": 0.04, "RPBE": 0.02, "PBEsol": 0.03}, "initial-state_part_in_r²SCAN_eV": 0.21, "final-state_part_in_r²SCAN_eV": -0.17}], "in_r²SCAN": {"bader_charge_without_and_with_the_hole_e": [0.34, -0.2], "range_of_the_like_atoms'_initial-state_shifts_from_this_one_eV": [-0.16, 0.06], "correction_for_the_hole's_images_already_included_eV": 0.0}}], "agreement_of_the_functionals": {"shifts_whose_sign_they_agree_on": 2, "shifts_whose_sign_they_disagree_on": 0, "other_shifts_within_0.1_eV_of_zero_in_one_or_more": 1, "their_mean_span": "0.16 eV, or 10% of the shifts' mean size"}, "clean_face's_top_atoms'_binding_energies_in_r²SCAN_eV": ["W bonded to 10 W, 0.0 Å deep: 31.16", "W bonded to 14 W, 2.2 Å deep: 31.40"], "structure": {"about": "In Å, with z along the outward normal. The atoms with lines are numbered, and the rest of the species and the slab's nearest atoms follow.", "cell_ang": [[10.951, 0.0, 0.0], [-3.65, 10.325, 0.0], [0.0, 0.0, 18.0]], "atoms": ["O1 0.00 0.00 0.00", "W2 1.44 0.97 -1.14", "W3 2.49 -1.70 -1.17", "O 2.79 -0.06 0.01", "W -1.31 0.97 -1.20", "W -0.33 -1.65 -1.16", "W 4.20 0.91 -1.15", "W 3.31 -4.23 -1.21", "W 0.57 3.52 -1.23", "W 3.30 -0.35 -3.36", "W 0.57 -0.36 -3.35", "W 5.21 -1.71 -1.23", "W 1.48 -2.94 -3.38", "W 2.40 2.22 -3.38", "W 4.22 -2.95 -3.38", "W -0.35 2.22 -3.38", "W 3.30 3.50 -1.24", "W 0.58 -4.22 -1.22"]}, "run_times": ["the ground state of a slab in VASP, in PBEsol and then RPBE and then r²SCAN (66 atoms): 4,641 s on 16 vCPUs (AMD EPYC).", "a core hole of a slab in VASP, in PBEsol and then RPBE and then r²SCAN, 3 runs (66 atoms): 4,131 to 7,015 s each on 16 vCPUs (AMD EPYC)."]}